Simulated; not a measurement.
{"formula": "ScCuAg", "space_group": "P4/mmm", "property": "Bader charges", "method": {"name": "r²SCAN, with Bader's analysis of the density", "program": "our DFT code", "known_error": "In our tests on over 100 crystals, our DFT code's and VASP's mean charges of an element differed by 0.01 e in the median, and by about 0.3 e at most, in perchlorates, where our DFT code's match a calculation with all the electrons."}, "notes": ["A Bader charge is not an oxidation state: in a salt it's usually smaller, and in an alloy it also counts how the atoms share the space.", "Our own script averages the atoms' charges, and gives any maximum of the density on a bond between two like atoms of a non-metal or metalloid to those atoms.", "Electrons between the atoms, as in an electride, count as an atom's unless the density has a maximum there."], "values": {"mean_charges_e": {"Sc": 1.56, "Cu": -0.67, "Ag": -0.89}, "mean_basin_volumes_Å3": {"Sc": 11.0, "Cu": 17.5, "Ag": 21.7}}, "structure": {"cell": {"a": 3.406, "c": 8.655}, "sites": [["Sc", "1a", 0, 0, 0], ["Sc", "1d", 0.5, 0.5, 0.5], ["Cu", "2g", 0, 0, 0.3412], ["Ag", "2h", 0.5, 0.5, 0.1784]], "relaxed_in": "r²SCAN", "starting_structure": "a calculated one from the Open Quantum Materials Database"}, "ground_state": {"method": "r²SCAN", "program": "our DFT code", "energy_above_hull_meV_per_atom": 29, "magnetic_order": "none"}, "run_times": {"this_property": ["Our DFT code, r²SCAN single point with Bader charges (6 atoms, 800 k-points): 22 s on 4 vCPUs (Intel Xeon)."]}}